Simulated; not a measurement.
{"formula": "Ca3Mg2Pt3", "space_group": "P6_3/mcm", "property": "plasma frequency and Fermi velocity", "method": {"name": "r²SCAN", "program": "The DFT code and BoltzTraP2 26.3.1", "known_error": "In our tests on 28 metals, its plasma frequencies missed the measured ones by 13% in the median and were mostly too high, most of all in the magnets Fe and FeSn, at 1.7 and 2.6 times the measured."}, "notes": ["BoltzTraP2 interpolated the bands from 5888 irreducible k-points. The sums over the Fermi surface are at 300 K, without spin–orbit coupling. The plasma frequency is Drude's, unscreened. All electrons are taken to have one mean free path λ, which isn't calculated. Correlations that make electrons heavier are left out."], "structure": {"cell": {"a": 8.309, "c": 5.817}, "sites": [["Ca", "6g", 0.2682, 0, 0.25], ["Mg", "4d", "1/3", "2/3", 0], ["Pt", "6g", 0.6021, 0, 0.25]], "relaxed_in": "r²SCAN", "starting_structure": "a calculated one from the Alexandria database"}, "values": {"plasma_frequency_eV": 2.97, "rms_fermi_velocity_1e5_m_per_s": 4.82, "resistivity_times_mean_free_path_1e-16_ohm_m2": 28.7, "lowest_plasma_frequency_eV": 2.63, "highest_plasma_frequency_eV": 3.54, "resistivity_times_mean_free_path_along_best_axis_1e-16_ohm_m2": 20.2, "resistivity_times_mean_free_path_along_worst_axis_1e-16_ohm_m2": 36.3}, "ground_state": {"method": "r²SCAN", "program": "dft", "energy_above_hull_meV_per_atom": 86, "magnetic_order": "none"}, "notes_on_the_results": {"notes": ["The plasma frequency is 2.63 eV in the ab plane and 3.54 along c, with a root mean square of 2.97. On their own k-mesh, these sums have 0.32 states per eV and atom at the Fermi level.", "The resistivity times λ is 36.3 × 10⁻¹⁶ Ω m² in the ab plane and 20.2 along c, with a harmonic mean of 28.7."]}, "run_times": {"this_property": ["r²SCAN single point with band energies, 21 runs (16 atoms, 175 k-points): from 9 s (bands at 70 k-points) to 98 s (bands at 841 k-points) on 16 vCPUs, summing to 15 min.", "BoltzTraP2, band interpolation and Boltzmann transport, 6 runs (16 atoms, 7 bands): from 4 s (144 irreducible k-points) to 44 s (2,208 irreducible k-points) on 4 vCPUs (AMD EPYC), summing to 73 s.", "BoltzTraP2, band interpolation and Boltzmann transport (16 atoms, 7 bands, 5,888 irreducible k-points): 3.5 min on 32 vCPUs (Intel Xeon).", "Together these used 5.8 vCPU-hours."]}}